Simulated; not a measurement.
{"title": "H₂O forming from OH and a neighbouring OH, on bare rutile SnO₂(110) (after 2 HBr)", "sort": "an anion's removal by a neighbour's proton", "process": "chemical etching, by neutral molecules or atoms in a vacuum, with no ions, light or solvent", "equation": "*OH + *OH → *O + H₂O(g)", "notation": "A star marks an atom that is bound to the rest of the solid, a dot a dangling bond, and (g) one molecule or atom in the gas.", "surface": "bare rutile SnO₂(110). The surface had already been through *Sn + *O + HBr(g) → *Sn–Br + *O–H. Then came *Sn + *O + HBr(g) → *Sn–Br + *O–H. Each earlier step gave the lowest such product that a search found, whatever its barrier. Their halogens were then tried in other places nearby, which gave no form over 0.1 eV lower.", "series": [{"series": "An anion takes a neighbour's proton and leaves (the earlier steps: 2 × HBr)", "what_changes": "the surface and its site", "here": "bare rutile SnO₂(110); OH"}], "method": {"slab": "The slab was cut from the bulk crystal, with 4 trilayers, of which the lowest 2 are held. Its back is bare and relaxed. For this record DFT relaxed all but the 72 held atoms of the slab's 148 (Sn₄₈H₂O₉₆Br₂), in a periodic cell of 11.71 by 11.71 Å at 70° (1.29 nm²) that is 27.5 Å high. The cell's sides and the held atoms' places were set beforehand, with our DFT code, another plane-wave PAW code.", "dft": "Plane-wave PAW DFT in VASP 6.6.1, with a cutoff of 500 eV, the Γ point alone, Gaussian smearing of 0.01 eV and a dipole correction. Each gas is one molecule in a box, at the same cutoff. The PAW datasets are VASP's Br_GW, H_GW, O_GW_new and Sn_d, whose projectors are applied in real space on slabs. Structures were converged on r²SCAN+rVV10's own forces, to 0.03 eV/Å unless a doubt says otherwise, by our optimiser, in which a learned potential only chooses the next point. Each energy is then a single point from a fresh start, with its total moment held at a whole number. Where a closed shell on a slab had orbitals that polarise easily, or a narrow gap, a start with opposed moments was tried too, and a triplet if that won, if the gap was narrow or, in r²SCAN+rVV10, if one atom had filled and empty levels close together. A molecule with a small gap was tried at other total moments. Other methods began from r²SCAN+rVV10's moments, and on a slab kept an open shell's total. The lowest state is given, and that search can miss a lower one. The values in HSE06-D3(BJ), rev-vdW-DF2 and RPBE are such single points on r²SCAN+rVV10's structures, and not those methods' own minima or saddles. RPBE has no dispersion term, so can put a state that dispersion binds, as it does a large adsorbed molecule, far too high. Short launches in RPBE start each run, seed its spins, and print the charges of r²SCAN+rVV10's orbitals, which they then hold still. Their energies and forces, of which VASP can warn, aren't used. HSE06's exact exchange is on VASP's coarser grid (PRECFOCK = Fast), which by an estimate puts about 1% of such cases off by 0.02 to 0.05 eV, or over 10% of a small value.", "search": "Paths were searched with the potential PET-MAD (PET-MAD-S 1.6, learned from r²SCAN without spin), with D3(BJ) added. From 2 choices of reacting atoms it relaxed 95 poses with the bonds half made, tried to climb from 1 of them to saddles, and drove the bonds from 10 other starts, and found 11 paths, repeats included. 2 of the lowest paths were then tried in DFT. The record gives the lowest, preferring those without side reactions. Each saddle has a negative curvature in DFT, and was followed down on both sides. A lower path, or another reaction altogether, may exist. Beside those counts, a second search from 21 new starts, with another learned potential, offered DFT one further path. The path that is given came from it. The lowest product was also sought by a second search, from new starts.", "zero_point_terms": "They are harmonic, from the vibrations of 15 atoms at and around the reacting bonds, with all the others held. DFT's are from central differences of 0.03 Å, which soften the turning of an X–H, so that a free H₂'s or HF's reads up to about 200i cm⁻¹. "}, "known_errors": ["This sort of step hasn't been checked against measurements. Where 17 saddles from the same search were set against experiments, mostly for small molecules on silicon and metals, r²SCAN+rVV10's energy from the gas was off by 0.38 eV on average (70% of their mean size), and too low in 16. These checks, and any counts of repeated searches, are from calculations in our DFT code, another code. The quickest 26 of 28 steps that were searched afresh in both codes had the same sort of outcome, though in one a search found only a part of the path. Their r²SCAN+rVV10 barriers and other energies differed by a mean 0.018 eV (under 2%), and by at most 0.05 eV but for two reaction energies (0.13 and 0.28 eV), whose searches probably found different products. The other 2 weren't compared.", "In a random 44 steps with a whole barrier, a harder search from another seed moved that by a mean 0.04 eV (3%), and lowered no highest saddle by over 0.05 eV, but in two it found only a barrier 0.3 or 0.5 eV (5 or 48%) higher. Of eight with a partial or stray path, it lowered one by 1.05 eV (75% of those barriers' mean). Of 11 with no barrier, it gave a saddle in one. ", "Energies are electronic ones, extrapolated to no smearing, with no zero-point, thermal or entropy terms and no spin–orbit coupling. They hold for this slab and coverage, and the slab's size wasn't varied for this case.", "A surface that earlier steps prepared may not be in its lowest form. "], "doubts": ["Binding on this face changes with the number of layers. On the bare slab, split water is bound about 0.1 eV (6%) more weakly than with five or six."], "reacting_bonds": {"mechanism_searched": "A proton moves from OH to OH, which leaves as H₂O.", "site_and_mechanism": "directly", "bonds_to_form": ["O140–H146"], "bonds_to_break": ["O139–H146"], "bonds_free_to_break_or_stay": ["O140–Sn121", "O140–Sn122"]}, "outcome": "One saddle was found on the path. The step's largest rise is from the surface before the step to the products apart. Once what leaves is taken away, Br147 moves by 3.1 Å and bonds to Sn122 and Sn121. No path with both motions was calculated, and one may rise higher.", "values": [{"quantity": "barrier", "definition": "The energy of the saddle less that of the surface before the step.", "eV": {"r²SCAN+rVV10": 2.36, "HSE06-D3(BJ)": 2.35, "rev-vdW-DF2": 2.14, "RPBE": 2.07}, "agreement": "The slab's 3 methods with dispersion span 0.22 eV, or 9% of r²SCAN+rVV10's value.", "zero_point_term_to_add_eV": {"r²SCAN+rVV10": -0.13}}, {"quantity": "reverse barrier", "definition": "The energy of the saddle less that of the path's end.", "eV": {"r²SCAN+rVV10": 0.69, "HSE06-D3(BJ)": 0.66, "rev-vdW-DF2": 0.68, "RPBE": 0.7}, "agreement": "The slab's 3 methods with dispersion span 0.03 eV, or 4% of r²SCAN+rVV10's value.", "zero_point_term_to_add_eV": {"r²SCAN+rVV10": -0.09}}, {"quantity": "largest rise", "definition": "Each method's own largest rise from one state to a later one, between the reactants and the products, among the states that it calculated. In r²SCAN+rVV10 it's from the surface before the step to the products apart.", "eV": {"r²SCAN+rVV10": 2.57, "HSE06-D3(BJ)": 2.45, "rev-vdW-DF2": 2.18, "RPBE": 2.07}, "agreement": "The slab's 3 methods with dispersion span 0.39 eV, or 15% of r²SCAN+rVV10's value.", "zero_point_term_to_add_eV": {"r²SCAN+rVV10": -0.13}}, {"quantity": "reaction energy", "definition": "The energy of the products apart less that of the surface before the step. It's negative where the step releases energy. The surface after was relaxed from this path's end, and may not be in its lowest form.", "eV": {"r²SCAN+rVV10": 2.57, "HSE06-D3(BJ)": 2.45, "rev-vdW-DF2": 2.18, "RPBE": 1.6}, "agreement": "The slab's 3 methods with dispersion agree on the sign, and span 0.39 eV, or 15% of r²SCAN+rVV10's value. RPBE, without dispersion, has the same sign as r²SCAN+rVV10.", "zero_point_term_to_add_eV": {"r²SCAN+rVV10": -0.13}}, {"quantity": "reaction energy before anything leaves", "definition": "The energy of the path's end less that of the surface before the step.", "eV": {"r²SCAN+rVV10": 1.66, "HSE06-D3(BJ)": 1.69, "rev-vdW-DF2": 1.46, "RPBE": 1.37}, "agreement": "The slab's 3 methods with dispersion agree on the sign, and span 0.23 eV, or 14% of r²SCAN+rVV10's value. RPBE, without dispersion, has the same sign as r²SCAN+rVV10.", "zero_point_term_to_add_eV": {"r²SCAN+rVV10": -0.03}}, {"quantity": "desorption energy of what leaves", "definition": "The energy of the products apart less that of the path's end. It includes the surface's relaxation afterwards, and no barrier to it was searched for.", "eV": {"r²SCAN+rVV10": 0.9, "HSE06-D3(BJ)": 0.76, "rev-vdW-DF2": 0.72, "RPBE": 0.23}, "agreement": "The slab's 3 methods with dispersion agree on the sign, and span 0.18 eV, or 20% of r²SCAN+rVV10's value. RPBE, without dispersion, has the same sign as r²SCAN+rVV10.", "zero_point_term_to_add_eV": {"r²SCAN+rVV10": -0.09}}], "rate_constants": {"about": "log₁₀ of rates in s⁻¹ over one saddle at one site, by harmonic transition-state theory. Each takes its method's energies, and r²SCAN+rVV10's quantum vibrations of the atoms that the zero-point terms cover, with those under 50 cm⁻¹ raised to that. The spread is that of the methods with dispersion. It isn't the whole error, since tunnelling, other paths, anharmonic motion and the other atoms' entropy are left out. None is given where a barrier is too low for the theory, or from a molecule that the method binds by under 3kT. They haven't been checked against measurements, and aren't rates of growth or etching.", "tables": [{"of": "From the surface before the step over the saddle. The products lie above this saddle, so the whole step can be far slower.", "rates": [{"celsius": 25, "log10_per_second": {"r²SCAN+rVV10": -24.7, "HSE06-D3(BJ)": -24.6, "rev-vdW-DF2": -21.0, "RPBE": -19.9}, "spread_in_decades": 3.7}, {"celsius": 250, "log10_per_second": {"r²SCAN+rVV10": -8.3, "HSE06-D3(BJ)": -8.2, "rev-vdW-DF2": -6.2, "RPBE": -5.5}, "spread_in_decades": 2.1}, {"celsius": 600, "log10_per_second": {"r²SCAN+rVV10": 0.5, "HSE06-D3(BJ)": 0.5, "rev-vdW-DF2": 1.7, "RPBE": 2.1}, "spread_in_decades": 1.2}]}, {"of": "Backwards from the path's end over the saddle.", "rates": [{"celsius": 25, "log10_per_second": {"r²SCAN+rVV10": 2.5, "HSE06-D3(BJ)": 3.1, "rev-vdW-DF2": 2.8, "RPBE": 2.4}, "spread_in_decades": 0.6}, {"celsius": 250, "log10_per_second": {"r²SCAN+rVV10": 7.0, "HSE06-D3(BJ)": 7.3, "rev-vdW-DF2": 7.2, "RPBE": 6.9}, "spread_in_decades": 0.3}, {"celsius": 600, "log10_per_second": {"r²SCAN+rVV10": 9.4, "HSE06-D3(BJ)": 9.6, "rev-vdW-DF2": 9.5, "RPBE": null}, "spread_in_decades": 0.2}]}]}, "notes": ["A separate search over sites and conformers found no product of this equation alone that lies more than 0.05 eV below this path's."], "states": {"about": "All of these are r²SCAN+rVV10's, unless a key names another method. An atom's number is its place in the cell, and a bonded neighbour is any atom within about 1.3 times the sum of the covalent radii, which at a saddle can be a mere contact. Energies count from the surface before the step, with any arriving gas far away. An imaginary wavenumber is from DFT's curvature along a direction that the optimiser's model gave, so its size is roughly a lower limit. Stiff vibrations are the harmonic ones above 1300 cm⁻¹, of the atoms around the reacting bonds alone. A slab's gap and edges are those of the whole thin slab at its k-points, surface states and underside included, so they aren't the material's own. Where a molecule has no bound empty level, its LUMO is a state of its box. The dipole is the whole cell's, and is positive where its positive end is on top. Bader's charges are from VASP's smooth valence density, in basins that critic2 found, and in tests lay up to 0.23 e from those of our DFT code (about 6% of Si's, and 10% of H's). ", "in_order": [{"state": "the surface before the step", "is": "a minimum", "energy_eV": 0.0, "lengths_Å": {"O140–H146": 3.33, "O139–H146": 0.98, "O140–Sn121": 2.1, "O140–Sn122": 2.13}, "stiff_vibrations_per_cm": [3417, 3423], "bonded_neighbours_Å": {"Sn121": "O130 2.04, O133 2.04, O109 2.06, O110 2.06, O140 2.10, O139 2.10", "Sn122": "O141 1.97, O131 2.06, O111 2.08, O134 2.09, O110 2.11, O140 2.13", "O139": "H146 0.98, Sn121 2.10, Sn126 2.13", "O140": "H148 0.98, Sn121 2.10, Sn122 2.13", "H146": "O139 0.98"}, "bader_charges_e": {"Sn121": 2.58, "Sn122": 2.55, "O139": -1.3, "O140": -1.3, "H146": 0.66}, "gap_eV": {"r²SCAN+rVV10": 1.42, "HSE06-D3(BJ)": 2.32}, "band_edges_from_the_vacuum_eV": {"r²SCAN+rVV10": {"highest_filled": -7.74, "lowest_empty": -6.32}, "HSE06-D3(BJ)": {"highest_filled": -8.47, "lowest_empty": -6.16}}, "dipole_e_Å": 0.0}, {"state": "the path's start", "is": "a minimum", "energy_eV": 0.0, "lengths_Å": {"O140–H146": 3.33, "O139–H146": 0.98, "O140–Sn121": 2.1, "O140–Sn122": 2.13}}, {"state": "the saddle", "is": "a saddle", "energy_eV": 2.36, "lengths_Å": {"O140–H146": 1.25, "O139–H146": 1.26, "O140–Sn121": 2.12, "O140–Sn122": 3.28}, "angles_deg": {"O139–H146–O140": 141, "Sn121–O140–H146": 73, "Sn122–O140–H146": 150}, "imaginary_wavenumber_per_cm": 1303, "stiff_vibrations_per_cm": [1325, 1745, 3432], "bonded_neighbours_Å": {"Sn121": "O109 2.03, O139 2.04, O130 2.05, O133 2.05, O110 2.06, O140 2.12, H146 2.13", "Sn122": "O141 1.96, O111 2.00, O131 2.04, O110 2.05, O134 2.08", "O139": "H146 1.26, Sn126 2.03, Sn121 2.04", "O140": "H148 0.98, H146 1.25, Sn121 2.12", "H146": "O140 1.25, O139 1.26, Sn121 2.13"}, "bader_charges_e": {"Sn121": 2.55, "Sn122": 2.46, "O139": -1.28, "O140": -1.29, "H146": 0.63}, "gap_eV": {"r²SCAN+rVV10": 0.93, "HSE06-D3(BJ)": 1.69}, "dipole_e_Å": -0.16}, {"state": "the path's end", "is": "a minimum", "energy_eV": 1.66, "lengths_Å": {"O140–H146": 0.97, "O139–H146": 3.27, "O140–Sn121": 2.37, "O140–Sn122": 2.4}, "stiff_vibrations_per_cm": [1585, 2572, 3694], "bonded_neighbours_Å": {"Sn121": "O139 1.97, O109 2.02, O133 2.05, O130 2.05, O110 2.08, O140 2.37", "Sn122": "O141 1.96, O111 2.02, O131 2.05, O110 2.07, O134 2.08, O140 2.40", "O139": "Sn121 1.97, Sn126 2.00", "O140": "H146 0.97, H148 1.03, Sn121 2.37, Sn122 2.40", "H146": "O140 0.97"}, "bader_charges_e": {"Sn121": 2.52, "Sn122": 2.51, "O139": -1.2, "O140": -1.34, "H146": 0.69}, "gap_eV": {"r²SCAN+rVV10": 0.98, "HSE06-D3(BJ)": 1.75}, "dipole_e_Å": 0.09}, {"state": "the surface after the step", "is": "a minimum", "bonded_neighbours_Å": {"Sn121": "O139 1.97, O133 2.06, O109 2.06, O130 2.10, O110 2.12, Br147 2.67", "Sn122": "O141 1.97, O111 2.06, O134 2.09, O131 2.09, O110 2.10, Br147 2.66", "O139": "Sn121 1.97, Sn126 1.98"}, "bader_charges_e": {"Sn121": 2.44, "Sn122": 2.44, "O139": -1.18}, "gap_eV": {"r²SCAN+rVV10": 0.87, "HSE06-D3(BJ)": 1.63}, "band_edges_from_the_vacuum_eV": {"r²SCAN+rVV10": {"highest_filled": -7.32, "lowest_empty": -6.45}, "HSE06-D3(BJ)": {"highest_filled": -7.92, "lowest_empty": -6.29}}, "dipole_e_Å": -0.08, "other_bonds_since_the_reactants": "Sn121–Br147 and Sn122–Br147 formed, and Sn119–Br147 parted"}, {"state": "the leaving gas", "is": "a molecule of H₂O", "lengths_Å": {"O140–H146": 0.96}, "stiff_vibrations_per_cm": [1632, 3774, 3878], "bonded_neighbours_Å": {"O140": "H148 0.96, H146 0.96", "H146": "O140 0.96"}, "bader_charges_e": {"O140": -1.22, "H146": 0.61}, "homo_lumo_gap_eV": {"r²SCAN+rVV10": 7.2, "HSE06-D3(BJ)": 7.95}}]}, "structures": {"about": "Positions in Å of the reacting groups and the atoms that hold them, with the vacuum along +z. The minima and saddles are r²SCAN+rVV10's. The slab is periodic in its plane, so two bonded atoms may be printed a cell apart.", "the path's start": "O109 -0.04 -0.05 16.28; O110 2.65 1.88 16.28; O111 5.24 3.76 16.24; Sn121 1.31 0.92 17.51; Sn122 4.01 2.80 17.61; Sn126 -1.40 -0.96 17.61; O130 2.42 -0.79 17.51; O131 5.14 1.08 17.47; O133 0.20 2.63 17.51; O134 2.72 4.45 17.63; O139 -0.01 0.03 18.89; O140 2.62 1.80 18.89; O141 5.22 3.67 18.89; H146 -0.44 0.65 19.51; H148 3.06 1.18 19.51", "the saddle": "O109 -0.10 -0.08 16.23; O110 2.66 1.87 16.38; O111 5.28 3.81 16.21; Sn121 1.22 0.86 17.45; Sn122 4.07 2.86 17.50; Sn126 -1.39 -0.94 17.74; O130 2.43 -0.79 17.42; O131 5.11 1.10 17.50; O133 0.19 2.63 17.46; O134 2.72 4.43 17.64; O139 0.00 0.03 18.85; O140 1.87 1.35 19.41; O141 5.20 3.67 18.87; H146 0.83 0.67 19.54; H148 2.60 0.78 19.75", "the path's end": "O109 -0.10 -0.06 16.21; O110 2.62 1.86 16.37; O111 5.26 3.80 16.21; Sn121 1.18 0.85 17.49; Sn122 4.04 2.84 17.51; Sn126 -1.38 -0.93 17.75; O130 2.45 -0.77 17.47; O131 5.11 1.10 17.49; O133 0.22 2.66 17.58; O134 2.71 4.44 17.66; O139 0.01 0.02 18.84; O140 2.67 1.70 19.13; O141 5.20 3.67 18.87; H146 2.23 2.20 19.83; H148 3.21 0.94 19.57"}, "run_times": ["search for the lowest product with the learned potential PET-MAD and D3(BJ), 3 runs (146 to 148 atoms): 258 to 428 s each on 16 vCPUs (AMD EPYC, Intel Xeon).", "r²SCAN+rVV10 relaxation in VASP, with the learned potential PET-MAD choosing the steps (144 atoms): 1,544 s on 16 vCPUs (AMD EPYC).", "r²SCAN+rVV10 single point in VASP, after a rough start in RPBE, 15 runs (144 to 148 atoms): 323 to 4,576 s each on 32 vCPUs (AMD EPYC, Intel Xeon).", "r²SCAN+rVV10 relaxation of a molecule in VASP, with the learned potential PET-MAD choosing the steps, 2 runs (2 to 3 atoms): 61 to 94 s each on 8 vCPUs (AMD EPYC).", "r²SCAN+rVV10 single point of a molecule in VASP, after a rough start in RPBE, 2 runs (2 to 3 atoms): 95 to 106 s each on 8 vCPUs (AMD EPYC).", "r²SCAN+rVV10 relaxation in VASP, with the learned potential PET-MAD choosing the steps, 10 runs (145 to 148 atoms): 466 to 2,259 s each on 32 vCPUs (AMD EPYC, Intel Xeon).", "relaxations with the learned potential PET-MAD and D3(BJ), 3 runs (145 to 148 atoms): 190 to 693 s each on 8 vCPUs (AMD EPYC, Intel Xeon).", "search for the step's paths with the learned potential PET-MAD and D3(BJ) (148 atoms): 1,389 s on 16 vCPUs (AMD EPYC).", "starts for a second search with the learned potential PET-MAD and D3(BJ) (148 atoms): 553 s on 8 vCPUs (AMD EPYC).", "searches for saddles and their ends with a learned potential, and not DFT (148 atoms): 21 s on one shared H100.", "single points on a second search's paths with the learned potential PET-MAD and D3(BJ) (148 atoms): 90 s on 4 vCPUs (AMD EPYC).", "r²SCAN+rVV10 search for saddles and their ends in VASP, with the learned potential PET-MAD choosing the steps (148 atoms): 5,744 s on 32 vCPUs (AMD EPYC).", "first guesses at the step's saddles with the learned potential PET-MAD and D3(BJ) (148 atoms): 442 s on 16 vCPUs (AMD EPYC).", "relaxations with a learned potential, and not DFT (145 atoms): 9 s on one shared H100.", "checks of the proposed structures with the learned potential PET-MAD and D3(BJ) (148 atoms): 41 s on 8 vCPUs (Intel Xeon).", "rev-vdW-DF2 single point of a molecule in VASP, after a rough start in RPBE (3 atoms): 50 s on 8 vCPUs (AMD EPYC).", "RPBE single point of a molecule in VASP, after a rough start in RPBE (3 atoms): 24 s on 8 vCPUs (AMD EPYC).", "HSE06-D3(BJ) single point of a molecule in VASP, after a rough start in RPBE (3 atoms): 30 s on 8 vCPUs (AMD EPYC).", "rev-vdW-DF2 single point in VASP, after a rough start in RPBE, 4 runs (145 to 148 atoms): 792 to 1,198 s each on 16 vCPUs (AMD EPYC, Intel Xeon).", "RPBE single point in VASP, after a rough start in RPBE, 4 runs (145 to 148 atoms): 666 to 761 s each on 16 vCPUs (AMD EPYC).", "HSE06-D3(BJ) single point in VASP, after a rough start in RPBE, 4 runs (145 to 148 atoms): 1,406 to 2,303 s each on 32 vCPUs (AMD EPYC, Intel Xeon).", "r²SCAN+rVV10 force constants by finite differences in VASP, 4 runs (145 to 148 atoms): 8,724 to 16,596 s each on 32 vCPUs (AMD EPYC).", "r²SCAN+rVV10 force constants by finite differences in VASP (3 atoms): 472 s on 8 vCPUs (AMD EPYC)."]}